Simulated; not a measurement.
{"formula": "Ba4NBr3", "space_group": "Pmn2_1", "property": "Bader charges", "method": {"name": "r²SCAN+rVV10, with Bader's analysis of the density", "program": "our DFT code", "known_error": "In our tests on over 100 crystals, our DFT code's and VASP's mean charges of an element differed by 0.01 e in the median, and by about 0.3 e at most, in perchlorates, where our DFT code's match a calculation with all the electrons."}, "notes": ["Sites are numbered by element in the order of the structure's list, and are given only where an element's atoms differ by 0.05 e or more.", "A Bader charge is not an oxidation state: in a salt it's usually smaller, and in an alloy it also counts how the atoms share the space.", "Our own script averages the atoms' charges, and gives any maximum of the density on a bond between two like atoms of a non-metal or metalloid to those atoms.", "Electrons between the atoms, as in an electride, count as an atom's unless the density has a maximum there.", "The remaining notes are on the crystal's structure and ground state.", "Without a U, r²SCAN+rVV10 can turn an insulating oxide or halide with moments into a metal.", "r²SCAN+rVV10 can give a metal moments that are too large, or that the real one lacks, and can choose the wrong order."], "caution": "The crystal's structure or ground state is in some doubt; see the notes after the results.", "values": {"mean_charges_e": {"Ba": 1.22, "N": -1.89, "Br": -0.86}, "charges_of_unlike_sites_e": {"Ba1": 1.25, "Ba2": 1.19, "Ba3": 1.22}, "mean_basin_volumes_Å3": {"Ba": 34.6, "N": 25.2, "Br": 43.0}, "electrons_outside_the_atoms_per_formula_unit": 0.43}, "structure": {"cell": {"a": 11.037, "b": 8.688, "c": 6.531}, "sites": [["Ba", "2a", 0, 0.1388, 0], ["Ba", "2a", 0, 0.87, 0.4846], ["Ba", "4b", 0.2011, 0.7432, 0.0171], ["N", "2a", 0, 0.8593, 0.1057], ["Br", "2a", 0, 0.2531, 0.4911], ["Br", "4b", 0.2415, 0.6382, 0.5154]], "relaxed_in": "r²SCAN+rVV10", "starting_structure": "a calculated one from the Alexandria database"}, "ground_state": {"method": "r²SCAN+rVV10", "program": "our DFT code", "energy_above_hull_meV_per_atom": 47, "magnetic_order": "ferromagnetic", "kind_of_order_is_decided_in_this_method": false}, "notes_on_the_results": {"notes": ["The density has maxima away from the nuclei, whose 0.43 electrons per formula unit belong to no atom.", "The basins leave out 7% of the cell, where the density is under 0.001 electrons per bohr³ or belongs to no atom.", "The remaining notes are on the crystal's structure and ground state.", "The magnetic order is undecided, since a rougher run with opposed spins, which are slight within the atomic spheres, ended near or below parallel spins and wasn't followed up."]}, "run_times": {"this_property": ["Our DFT code, r²SCAN+rVV10 single point with Bader charges (16 atoms, 160 k-points, spin-polarised): 3.1 min on 16 vCPUs (Intel Xeon)."]}}